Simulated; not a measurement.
{"film": "organosilicate glass (SiCOH) with one methyl group to each Si", "gas": "Xe", "method": "Plane-wave PAW DFT in VASP 6.6.1, at Γ, in fixed periodic cells with one neutral molecule or atom of the gas. The learned potential PET-MAD-S 1.6, with D3, proposed the sites and paths, and chose the optimiser's steps. Any structure here was then relaxed on r²SCAN+rVV10's own forces, with a cutoff of 400 eV and VASP's standard PAW datasets for most non-metals. Those settings also gave the vibrations, and leave multiple bonds such as N₂'s about 1% too long. Energies are single points at those structures, with more accurate datasets and a cutoff of 600 eV, in r²SCAN+rVV10, rev-vdW-DF2, PBE0-D3(BJ) and r²SCAN. The last lacks long-range dispersion, and any of them may prefer another site or path than the first's. Spin is assumed to be absent. Energies have no zero-point or thermal term, unless they say so.", "cells": "The film is modelled by 5 periodic cells, with no surface, which were chosen from 12 for a low energy and a wide gap. Each was built from chosen groups, with no dangling bond, by Wooten, Winer and Weaire's bond switching on our own rough springs, at a chosen 1.3 g/cm³, so its chemistry is assumed, and a deposited film has more defects. The learned potential PET-MAD-S 1.6 then relaxed each, with or without a brief anneal, and kept whichever of 70 or more local disturbances lowered it, and r²SCAN+rVV10 relaxed it to zero stress. This case tried 5 of them, with their atoms relaxed again in VASP.", "check_against_measurements": "This case has no verdict of its own. r²SCAN+rVV10's medians, with zero-point energy, were compared with measurements by marks that were set beforehand. Plain, melt-quenched amorphous SiO₂ passes, against silica glass. For He, Ne, H₂, O₂, Ar and N₂ the barriers to diffusion are off by 0.11 eV (14%) on average, and the permeabilities, at 200 to 1,000 °C, by a factor of 5. With Kr too, the permeabilities' activation energies are off by 0.16 eV (19%). Ar's barriers are too high, and O₂'s and N₂'s too low. SiO₂ of ordinary density that was built by bond switching is too open: its permeabilities are about 30 times too high, and their activation energies just miss their mark of 25%. A looser set of four barriers to diffusion, whose real films may differ from these cells, is off by 44%, and misses its mark of 35%. He's in amorphous ZrSiO₄ is within 1%, and water's is too low by under 10% in SiO₂ and by about a quarter in porous SiCOH, but H₂'s in hydrogenated carbon is six times too high. Against membranes that probably have pores or defects, with no mark, the activation energies of He and H₂ in SiC:H are six to eight times too high, and in the most methylated SiCOH, He's is about 20% too high and CO₂'s a third of the measured one. So a deposited film may pass a gas far more easily than these cells do.", "known_errors": "These are of the barrier to permeation in r²SCAN+rVV10, with percentages of the values' mean size. A case's cells scatter by 0.42 eV (37%) on average, as a standard deviation, so a median of five is itself rough. In cells of 22 films, nearly all of light elements, eight k-points or single points in a second code (our DFT code) each moved it by under 0.01 eV (under 1%) on average. Relaxing at the final settings moved it by 0.02 eV (1%), mostly through one cell that fell by a fifth. In the learned potential, eight copies of the cell with one molecule lowered it by 0.04 eV (3%) on average, and by up to 0.12 eV, in the 20 that converged. A harder search from another seed gave the same value, to 0.03 eV, in 24 of 28 cells, a lower one in two, a higher one in one, and no path in one. ", "film_alone": {"atoms_in_a_cell": {"Si": 22, "C": 22, "O": 33, "H": 66}, "density_g_per_cm3": 1.49, "median_gap_at_Γ_eV": {"r²SCAN+rVV10": 5.89, "rev-vdW-DF2": 5.12, "PBE0-D3(BJ)": 7.6, "r²SCAN": 6.04}}, "definitions": "A cell's path is the lowest that was found on which the gas can go on without end, in any one direction, through the periodic film. A window is a narrow place between two voids, and a top is a maximum of the energy along a path. The barrier to permeation is the highest top's energy minus the free gas's, and is negative where the whole path lies below that. The barrier to diffusion is that top's energy minus the cell's lowest site's, for a gas that has come to equilibrium among the sites. The gas has to stay whole, with no new covalent bond, though it may bind to a metal's ion, and H₂O, NH₃, HF and H₂ to any cation. Nothing here includes pinholes, cracks, grain boundaries, pores wider than a cell or transport after a reaction, any of which can carry far more in a real film. The potential searched the windows, dropping any hop in which the gas reacts, and it alone shows that a path joins up. DFT converged those of its tops that could be the highest, and their rivals, and then relaxed to both sides of the highest. A ring is a loop of the film's bonds at that top. The gas is followed in straight lines from the top to the minima on both sides, and may cross the smallest ring well before or after the top, which counts only if that ring is still whole. A larger ring is also named if one was found around the gas at the top. A top's lowest vibration is taken for the one along the path, and is left out. The gas's vibrations are harmonic, with the film held. One whose force constant is negative or under 0.05 eV/Å² is listed as soft, and is raised to that wherever it's used. The film's strain energy is that of its atoms as they stand, with the gas taken away, minus the relaxed film's. Two of the film's atoms count as bonded up to 0.33 Å beyond their covalent radii's sum, but not a metal to a metal, Si or Ge, nor two cations that only share an edge. A bond is listed as broken or made only if their distance also changes by more than 0.5 Å.", "cells_with_a_value": 5, "doubts": ["Some of these results are doubtful; see the notes after them."], "median_barrier_to_permeation_eV": {"r²SCAN+rVV10": 0.42, "rev-vdW-DF2": 0.55, "PBE0-D3(BJ)": 0.39, "r²SCAN": 0.75}, "methods_with_dispersion_agree_on_that": {"on_the_sign": true, "spread_eV": 0.16, "as_a_percent_of_r²SCAN+rVV10's": 38}, "median_barrier_to_diffusion_eV": {"r²SCAN+rVV10": 0.58, "rev-vdW-DF2": 0.64, "PBE0-D3(BJ)": 0.55, "r²SCAN": 0.57}, "r²SCAN+rVV10's_medians_with_the_gas's_zero-point_energy_eV": {"permeation": 0.43, "diffusion": 0.58}, "rough_permeability": {"about": "By transition-state theory at each cell's highest top alone: (kT/h) × (q_top/q_gas) × exp(−E/kT) × L²/(3V) ÷ RT. E is the barrier to permeation with no zero-point energy, L the path's repeat and V the cell's volume. q_top is the partition function of the gas's vibrations there, less the lowest, and q_gas the free ideal gas's in a unit volume, both from the bottoms of their wells. Every method takes r²SCAN+rVV10's vibrations. For a dilute gas, the flux through a film is this times the difference in pressure, divided by the thickness. It leaves out other paths and tops, tunnelling, the film's own motion and any change in the film on heating. It's therefore uncertain by a power of ten at best, and by many where the barrier is high, the film is cold or the cells differ.", "median_log10_of_mol_per_m_s_Pa": {"25 °C": {"r²SCAN+rVV10": -21.5, "rev-vdW-DF2": -23.7, "PBE0-D3(BJ)": -20.9, "r²SCAN": -27.0}, "200 °C": {"r²SCAN+rVV10": -18.7, "rev-vdW-DF2": -20.2, "PBE0-D3(BJ)": -18.4, "r²SCAN": -22.2}, "400 °C": {"r²SCAN+rVV10": -17.3, "rev-vdW-DF2": -18.3, "PBE0-D3(BJ)": -17.1, "r²SCAN": -19.8}}, "r²SCAN+rVV10's_in_each_cell": {"25 °C": [-21.5, -30.7, -21.9, -18.2, -21.0], "200 °C": [-18.7, -24.6, -19.1, -16.6, -18.5], "400 °C": [-17.3, -21.4, -17.6, -15.8, -17.1]}}, "by_cell": {"cell 1": {"search": "The potential tried 73 windows and relaxed 35 hops among 52 sites, in 22,156 force calls. The path repeats after 12.0 Å. DFT was run at 3 of its 7 tops, and at 4 of rival paths.", "highest_top": {"energy_above_the_free_gas_eV": {"r²SCAN+rVV10": 0.42, "rev-vdW-DF2": 0.55, "PBE0-D3(BJ)": 0.39, "r²SCAN": 0.75}, "r²SCAN+rVV10": {"zero-point_energy_above_the_free_gas's_eV": 0.01, "gas's_wavenumbers_per_cm": [60, 80], "nearest_contacts_Å": "Xe···H 2.90, Xe···H 3.01, Xe···H 3.06, Xe···H 3.09, Xe···H 3.18, Xe···H 3.20", "gas's_Bader_charge": 0.03, "from_its_centre_to_the_untouched_film's_nearest_atom_Å": 1.89, "film's_largest_move_Å": "H 1.74", "film's_strain_energy_eV": 0.49, "film's_bonds_changed": "none", "film's_atoms_within_4_Å_of_that_centre": "H 0.87 -2.15 -1.74; H 2.00 -1.28 1.86; H 2.60 -1.60 0.22; H -0.44 -1.50 2.67; H 2.12 1.07 -2.11; H 0.12 0.10 3.20; O -2.65 1.82 -0.19; O -0.83 2.46 -2.02; H -3.03 -1.13 -1.08; H 1.06 0.23 -3.26; C 2.87 -1.59 1.28; O -2.82 0.48 2.08; C -0.58 -0.72 3.42; C 1.57 1.17 -3.05; H 0.59 -3.53 -0.67; C 0.76 -3.24 -1.71; H -1.10 2.97 2.26; Si -2.37 2.69 -1.54; Si -3.12 1.92 1.36"}}, "barrier_to_diffusion_eV": {"r²SCAN+rVV10": 0.57, "rev-vdW-DF2": 0.64, "PBE0-D3(BJ)": 0.55, "r²SCAN": 0.57}, "the_step_across_that_top_in_r²SCAN+rVV10": {"gas's_move_Å": 6.1, "film's_largest_move_Å": 1.3, "smallest_ring_found_that_the_gas_passes_through": "our search found none, but can miss a large one", "top_above_the_minima_on_its_two_sides,_at_the_relaxations'_settings_eV": [0.41, 0.57]}}, "cell 2": {"search": "The potential tried 72 windows and relaxed 15 hops among 59 sites, in 16,021 force calls. The path repeats after 11.8 Å. DFT was run at 2 of its 4 tops, and at 3 of rival paths.", "highest_top": {"energy_above_the_free_gas_eV": {"r²SCAN+rVV10": 0.96, "rev-vdW-DF2": 1.06, "PBE0-D3(BJ)": 0.92, "r²SCAN": 1.32}, "r²SCAN+rVV10": {"zero-point_energy_above_the_free_gas's_eV": 0.01, "gas's_wavenumbers_per_cm": [70, 80], "nearest_contacts_Å": "Xe···H 2.77, Xe···H 2.89, Xe···H 2.95, Xe···H 3.00, Xe···H 3.01, Xe···H 3.07", "gas's_Bader_charge": 0.04, "from_its_centre_to_the_untouched_film's_nearest_atom_Å": 1.92, "film's_largest_move_Å": "H 3.05", "film's_strain_energy_eV": 0.93, "film's_bonds_changed": "none", "film's_atoms_within_4_Å_of_that_centre": "H -2.19 -1.52 -0.76; H 1.34 1.32 -2.19; H -0.04 -2.84 -0.77; H 1.80 0.23 2.39; H 1.65 -2.32 -0.99; H -2.13 2.15 -0.48; H 2.54 1.31 1.22; H 1.73 -0.37 -2.56; H -2.68 1.29 0.97; H -1.49 0.60 2.71; H -0.20 -0.53 3.16; O 0.07 2.86 1.72; C 1.00 -3.18 -0.81; C -2.52 2.27 0.53; C 2.30 1.19 2.28; C 1.70 0.64 -2.97; H 1.07 3.39 -0.66; C -2.68 -2.44 -0.43; C -1.14 -0.08 3.48; H 3.47 1.26 -0.47; H -1.96 -3.26 -0.43; H -0.15 3.36 -1.95; Si -1.45 3.40 1.50"}}, "barrier_to_diffusion_eV": {"r²SCAN+rVV10": 1.1, "rev-vdW-DF2": 1.17, "PBE0-D3(BJ)": 1.07, "r²SCAN": 1.13}, "the_step_across_that_top_in_r²SCAN+rVV10": {"gas's_move_Å": 6.1, "film's_largest_move_Å": 2.6, "smallest_ring_found_that_the_gas_passes_through": "our search found none, but can miss a large one", "top_above_the_minima_on_its_two_sides,_at_the_relaxations'_settings_eV": [0.66, 1.12]}}, "cell 3": {"search": "The potential tried 75 windows and relaxed 52 hops among 74 sites, in 36,012 force calls. The path repeats after 11.7 Å. DFT was run at 3 of its 4 tops, and at 1 of rival paths.", "highest_top": {"energy_above_the_free_gas_eV": {"r²SCAN+rVV10": 0.44, "rev-vdW-DF2": 0.61, "PBE0-D3(BJ)": 0.46, "r²SCAN": 0.81}, "r²SCAN+rVV10": {"it_is": "a converged saddle", "zero-point_energy_above_the_free_gas's_eV": 0.01, "gas's_wavenumbers_per_cm": [70, 80], "nearest_contacts_Å": "Xe···H 2.90, Xe···H 2.94, Xe···H 3.11, Xe···O 3.15, Xe···H 3.19, Xe···H 3.27", "gas's_Bader_charge": 0.04, "from_its_centre_to_the_untouched_film's_nearest_atom_Å": 0.87, "film's_largest_move_Å": "H 3.06", "film's_strain_energy_eV": 0.57, "film's_bonds_changed": "none", "film's_atoms_within_4_Å_of_that_centre": "H 0.52 1.65 -2.33; H -2.81 0.75 0.43; H -0.49 -1.28 -2.79; O 2.78 -0.03 1.48; H 1.82 -1.43 -2.19; H -1.77 -0.06 -2.75; O -2.78 -2.02 -0.62; O -1.08 0.00 3.32; H 0.71 -2.06 2.74; O -2.37 -1.77 2.00; C -1.54 -1.09 -3.04; C -3.13 0.97 1.45; O 3.37 0.85 -0.91; C 1.41 1.58 -2.95; Si -2.53 -0.29 2.67; H 1.42 0.60 -3.45; H -2.76 1.96 1.72; Si 2.41 -0.31 3.03; O 1.40 0.86 3.53; H 1.38 -3.13 -1.93"}}, "barrier_to_diffusion_eV": {"r²SCAN+rVV10": 0.72, "rev-vdW-DF2": 0.88, "PBE0-D3(BJ)": 0.78, "r²SCAN": 0.8}, "the_step_across_that_top_in_r²SCAN+rVV10": {"gas's_move_Å": 5.1, "film's_largest_move_Å": 3.8, "smallest_ring_found_that_the_gas_passes_through": "Si₁₂O₁₂", "top_above_the_minima_on_its_two_sides,_at_the_relaxations'_settings_eV": [0.57, 0.22]}}, "cell 4": {"search": "The potential tried 71 windows and relaxed 16 hops among 47 sites, in 12,146 force calls. The path repeats after 12.4 Å. DFT was run at 2 of its 8 tops, and at 0 of rival paths.", "highest_top": {"energy_above_the_free_gas_eV": {"r²SCAN+rVV10": 0.24, "rev-vdW-DF2": 0.32, "PBE0-D3(BJ)": 0.2, "r²SCAN": 0.53}, "r²SCAN+rVV10": {"it_is": "a converged saddle", "zero-point_energy_above_the_free_gas's_eV": 0.01, "gas's_wavenumbers_per_cm": [50, 70], "nearest_contacts_Å": "Xe···H 2.82, Xe···H 2.95, Xe···H 3.00, Xe···H 3.16, Xe···H 3.18, Xe···H 3.21", "gas's_Bader_charge": 0.02, "from_its_centre_to_the_untouched_film's_nearest_atom_Å": 1.77, "film's_largest_move_Å": "H 2.74", "film's_strain_energy_eV": 0.33, "part_of_that_which_stays_once_the_film_is_relaxed_without_the_gas_eV": 0.09, "film's_bonds_changed": "none", "film's_atoms_within_4_Å_of_that_centre": "H 0.21 2.57 1.12; H -1.14 -1.60 -2.20; H -0.48 -2.79 1.00; H -1.82 -1.48 2.12; H 1.29 -2.70 1.08; H 1.90 2.53 0.57; H 0.23 -0.04 -3.22; H 1.77 0.69 -2.74; H -1.58 1.27 2.83; H -3.12 -1.22 0.94; C 1.15 3.13 1.09; C 0.43 -3.36 1.20; H -2.00 -2.77 -1.18; C 0.91 0.79 -3.41; H -1.52 2.45 -2.19; H 0.40 1.72 -3.17; C -1.61 -2.59 -2.19; H 2.25 -1.39 2.67; C -2.90 -1.57 1.96"}}, "barrier_to_diffusion_eV": {"r²SCAN+rVV10": 0.45, "rev-vdW-DF2": 0.49, "PBE0-D3(BJ)": 0.44, "r²SCAN": 0.46}, "the_step_across_that_top_in_r²SCAN+rVV10": {"gas's_move_Å": 5.3, "film's_largest_move_Å": 2.0, "smallest_ring_found_that_the_gas_passes_through": "our search found none, but can miss a large one", "top_above_the_minima_on_its_two_sides,_at_the_relaxations'_settings_eV": [0.37, 0.3]}}, "cell 5": {"search": "The potential tried 73 windows and relaxed 43 hops among 82 sites, in 25,259 force calls. The path repeats after 11.8 Å. DFT was run at 5 of its 8 tops, and at 5 of rival paths. It found a dip beside the highest, and so searched on beyond that.", "highest_top": {"energy_above_the_free_gas_eV": {"r²SCAN+rVV10": 0.39, "rev-vdW-DF2": 0.49, "PBE0-D3(BJ)": 0.37, "r²SCAN": 0.73}, "r²SCAN+rVV10": {"it_is": "the highest of a few structures that were relaxed across the path, as no saddle converged near the proposed one", "zero-point_energy_above_the_free_gas's_eV": 0.01, "gas's_wavenumbers_per_cm": [60, 90], "nearest_contacts_Å": "Xe···H 2.87, Xe···H 2.94, Xe···H 2.94, Xe···H 3.10, Xe···H 3.22, Xe···H 3.26", "gas's_Bader_charge": 0.04, "from_its_centre_to_the_untouched_film's_nearest_atom_Å": 1.53, "film's_largest_move_Å": "H 1.41", "film's_strain_energy_eV": 0.5, "film's_bonds_changed": "none", "film's_atoms_within_4_Å_of_that_centre": "H 1.24 -1.90 1.76; H 1.24 2.65 0.29; H 0.64 -2.85 -0.35; H -0.41 3.07 -0.18; H -3.05 0.82 0.62; H -2.42 0.23 2.17; H 2.20 -0.55 2.40; C 0.64 3.26 -0.38; H -0.48 -2.88 -1.71; O -2.55 -2.29 0.37; O 0.09 1.90 -2.89; C 1.69 -1.48 2.66; H 1.72 1.94 2.34; C -0.18 -3.40 -0.80; O -2.31 0.80 -2.57; O -0.32 -0.62 -3.51; C -3.29 0.24 1.51; Si -0.97 0.86 -3.48; H 2.64 -0.80 -2.63; Si 1.06 3.01 -2.17; O -0.53 0.02 3.92; Si -1.62 -3.62 0.33; H 3.88 -0.70 0.62"}}, "barrier_to_diffusion_eV": {"r²SCAN+rVV10": 0.58, "rev-vdW-DF2": 0.56, "PBE0-D3(BJ)": 0.55, "r²SCAN": 0.57}}}, "notes_on_the_results": {"doubts": ["The search in cell 3 stopped at its limit, so a lower path is more likely to have been missed there.", "The relaxations from the two sides of cell 5's highest top ended in about the same place, so DFT hasn't shown what it joins.", "In cell 5, r²SCAN+rVV10 confirmed no saddle at 1 of the path's tops, and slid well aside and below the proposal there, so the value may be too low.", "In cell 5, r²SCAN+rVV10 failed at 2 of the proposed tops, which the path then had to avoid, so it may be too high."]}, "run_times": ["r²SCAN+rVV10 relaxation and vibrations of the free gas, in VASP (1 atoms): 48 s on 16 vCPUs (AMD EPYC).", "single points in r²SCAN+rVV10, then rev-vdW-DF2, then r²SCAN, then PBE0-D3(BJ), in VASP, 16 runs (1 to 144 atoms): 169 to 1,636 s each on 16 vCPUs (AMD EPYC, Intel Xeon).", "r²SCAN+rVV10 relaxation of the film alone, in VASP, 14 runs (143 atoms): 229 to 897 s each on 16 vCPUs (AMD EPYC, Intel Xeon).", "the search for sites and paths with the learned potential PET-MAD-S 1.6, 5 runs (144 atoms): 2,575 to 10,603 s each on 16 vCPUs (AMD EPYC).", "r²SCAN+rVV10 relaxation of the gas at a site, in VASP, 18 runs (144 atoms): 205 to 952 s each on 16 vCPUs (AMD EPYC, Intel Xeon).", "r²SCAN+rVV10 search for the saddle at a top, in VASP, 29 runs (144 atoms): 536 to 2,773 s each on 16 vCPUs (AMD EPYC, Intel Xeon).", "r²SCAN+rVV10 second search for a saddle, with the electrons converged to 1e-7 eV, in VASP, 10 runs (144 atoms): 397 to 1,410 s each on 16 vCPUs (AMD EPYC, Intel Xeon).", "r²SCAN+rVV10 relaxations from both sides of the highest top, in VASP, 5 runs (144 atoms): 886 to 3,517 s each on 16 vCPUs (AMD EPYC, Intel Xeon).", "single points in r²SCAN+rVV10, in VASP, 10 runs (143 atoms): 245 to 382 s each on 16 vCPUs (AMD EPYC, Intel Xeon).", "r²SCAN+rVV10 vibrations of the gas in the held film, in VASP, 10 runs (144 atoms): 371 to 719 s each on 16 vCPUs (AMD EPYC, Intel Xeon)."]}